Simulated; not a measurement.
{"formula": "PrNiGe", "space_group": "Pnma", "property": "plasma frequency and Fermi velocity", "method": {"name": "r²SCAN", "program": "Our DFT code and BoltzTraP2 26.3.1", "known_error": "In our tests on 28 metals, its plasma frequencies missed the measured ones by 13% in the median and were mostly too high, most of all in the magnets Fe and FeSn, at 1.7 and 2.6 times the measured."}, "notes": ["BoltzTraP2 interpolated the bands from 1029 irreducible k-points. The sums over the Fermi surface are at 300 K, without spin–orbit coupling. The plasma frequency is Drude's, unscreened. All electrons are taken to have one mean free path λ, which isn't calculated. Correlations that make electrons heavier are left out.", "The remaining notes are on the crystal's structure and ground state.", "A real form can lie above another if it is made at high pressure or temperature. DFT can also misrank two forms, as r²SCAN puts rutile above anatase, and hcp Co above bcc.", "Pr is calculated as trivalent, with its 4f electrons held in the core, so their moment and levels are left out. Its PAW file is pslibrary's, regenerated with an added f projector that was set by agreement with VASP."], "values": {"plasma_frequency_eV": 2.79, "rms_fermi_velocity_1e5_m_per_s": 2.48, "resistivity_times_mean_free_path_1e-16_ohm_m2": 17.3, "lowest_plasma_frequency_eV": 2.5, "highest_plasma_frequency_eV": 3.21, "resistivity_times_mean_free_path_along_best_axis_1e-16_ohm_m2": 12.4, "resistivity_times_mean_free_path_along_worst_axis_1e-16_ohm_m2": 22.3}, "structure": {"cell": {"a": 7.345, "b": 4.362, "c": 7.262}, "sites": [["Pr", "4c", 0.0151, 0.25, 0.2013], ["Ni", "4c", 0.3154, 0.25, 0.919], ["Ge", "4c", 0.1908, 0.25, 0.5907]], "relaxed_in": "r²SCAN", "starting_structure": "a calculated one from the Materials Project"}, "ground_state": {"method": "r²SCAN", "program": "our DFT code", "energy_above_hull_meV_per_atom": 55, "magnetic_order_without_4f_moments": "none"}, "notes_on_the_results": {"notes": ["The plasma frequency is 3.21 eV along b, 2.60 along a and 2.50 along c, with a root mean square of 2.79. On their own k-mesh, these sums have 0.94 states per eV and atom at the Fermi level.", "The resistivity times λ is 12.4 × 10⁻¹⁶ Ω m² along b, 20.8 along a and 22.3 along c, with a harmonic mean of 17.3.", "The remaining notes are on the crystal's structure and ground state.", "The crystal lies 55 meV per atom above another structure of this formula, one built by analogy with a form of PrNiSi, in space group I4_1md."]}, "run_times": {"this_property": ["Our DFT code, r²SCAN single point with band energies, 7 runs (12 atoms, 192 k-points): from 13 s (bands at 69 k-points) to 49 s (bands at 1,029 k-points) on 16 vCPUs (AMD EPYC), summing to 2.8 min.", "BoltzTraP2, band interpolation and Boltzmann transport, 4 runs (12 atoms, 6 bands): from 3 s (69 irreducible k-points) to 6 s (1,029 irreducible k-points) on 4 vCPUs (AMD EPYC), summing to 16 s.", "Together these used 46 vCPU-minutes."]}}